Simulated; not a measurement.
{"formula": "Sc5HfZr2", "space_group": "Pbam", "property": "optical response and colour of a metal", "method": {"name": "r²SCAN", "program": "dft", "known_error": "In our tests on 21 metals, its reflectance near 633 nm missed the measured one by 4 percentage points in the median, but by 19 to 28 in copper, TiN and AuAl₂, and in an earlier test by 38 in VN."}, "notes": ["The spectrum is that of independent particles, without local fields or spin–orbit coupling. The free electrons' damping isn't calculated, but taken as 0.1 eV. The transitions between bands are smeared by 0.1 eV, and their lifetimes, which would smooth peaks and dips, are left out.", "A reflectance is a flat surface's at normal incidence, and the colour is that of its mirror reflection in daylight. They and ε are means over polarisations. The film is free-standing and has that mean ε, and the sunlight is AM1.5G. The sphere is far smaller than the wavelength, and a value for a range is a mean over photon energy.", "The lowest plasmon is taken as the first energy at which ε₁ rises through zero with an ε₂ under 2, or under 5 if that zero is sharp. The strongest peak of energy loss can lie far higher. Over 8 eV ε₁ often grazes zero, so the plasmon can be many eV wide, and another zero could have counted. Its energy hasn't been tested against measurement."], "structure": {"cell": {"a": 6.476, "b": 12.963, "c": 4.548}, "sites": [["Sc", "2a", 0, 0, 0], ["Sc", "4g", 0.003, 0.2538, 0], ["Sc", "4h", 0.2476, 0.3779, 0.5], ["Hf", "2c", 0, 0.5, 0], ["Zr", "4h", 0.238, 0.619, 0.5]], "relaxed_in": "r²SCAN", "starting_structure": "a calculated one from the Alexandria database"}, "values": {"unscreened_plasma_energy_of_free_electrons_eV": 2.15, "least_unscreened_plasma_energy_over_polarisations_eV": 1.93, "polarisation_of_plasmon_and_onset": "along b", "lowest_plasmon_eV": 14.7, "interband_onset_eV": null, "reflectance_percent": {"450 nm": 49, "550 nm": 51, "633 nm": 55, "650 nm": 56}, "permittivity_at_633_nm": {"ε1": -4.2, "ε2": 15}, "interband_ε2": {"0.5 eV": 102, "0.75 eV": 54, "1 eV": 36, "1.25 eV": 30, "1.5 eV": 22, "2 eV": 15, "3 eV": 11, "5 eV": 5.6}, "plasmonic_quality_−ε1/ε2_at_633_nm": 0.27, "colour_CIELAB": {"L*": 77, "a*": 1, "b*": 3, "C*": 3}, "sunlight_absorbed_by_an_opaque_piece_percent": 40, "daylight_through_a_10_nm_film_percent": 30, "width_of_hyperbolic_range_eV": 0.0, "absorption_of_a_small_sphere_in_water_um2_per_um3": {"400 to 700 nm": 20, "700 to 1350 nm": 5.7}, "mean_interband_ε2_from_800_to_2500_nm": 44}, "ground_state": {"method": "r²SCAN", "program": "dft", "energy_above_hull_meV_per_atom": 85, "magnetic_order": "none"}, "notes_on_the_results": {"notes": ["The free electrons' plasma energy is 2.15 eV (2.2 along a, 2.3 along b and 1.9 along c). The plasmon is given for light polarised along b, where the crystal conducts best. That polarisation's ε₁ first rises through zero at 6.81 eV, but with an ε₂ of 2.3 that is too damped to count as a plasmon. With such a loss a zero counts only if its width is under a fifth of its energy, and this one's width is 1.49 eV. The lowest zero that is sharp, or has little loss, is the plasmon at 14.70 eV. By axis, the lowest plasmons are: none under 8 eV (a zero at 6.82 eV is too damped) along a, none under 8 eV (a zero at 6.81 eV is too damped) along b and 6.83 eV along c.", "Up to 8 eV, the mean ε₂ of the transitions between bands has a local peak of 6.0 at 7.5 eV. For light polarised along b, the ε₂ of the transitions between bands is already over 1 at 0.3 eV, the lowest energy that is looked at, so no onset is given. A clear window, in which it stays under 1 just above the plasmon, is looked for only where the plasmon lies under 5 eV.", "At 633 nm, depending on the polarisation, it reflects 55% along a, 57% along b and 54% along c, a contrast of 2 points by the unrounded values.", "The absorption of a small sphere of it in water has no strong, clear peak between 0.5 and 5 eV, but rises to 97 μm² per μm³ by 5 eV. The sphere's plasmon needs ε₁ near −3.5 and a small ε₂."]}, "run_times": {"this_property": ["r²SCAN single point with independent-particle optics (16 atoms, 180 k-points, 90-point k-mesh for the optics, 293 bands, k·p interpolation between the k-points): 90 s on 16 vCPUs (Intel Xeon)."]}}